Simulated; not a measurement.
{"formula": "Sr6YMn(BO3)6", "space_group": "P-1", "property": "electronic permittivity and Born charges", "method": {"name": "HSE06 perturbation theory, with the ions held, on the structure from r²SCAN+U (U = 1.7 eV on Mn), in its magnetic order", "program": "dft", "known_error": "In our tests of HSE06 on 15 magnetic insulators, beside four in which it gave no value or didn't finish, the electronic permittivity was typically 6% from the measured one, and no crystal's mean error was much over 10%, except in two compounds of Eu, whose values were 20 and 51% too high."}, "notes": ["The indices and the reflectance, at normal incidence, hold well below the gap and above the vibrations, and the polarisability is by Clausius and Mossotti's relation. A single permittivity is a mean over directions, and the single index and the reflectance follow from the mean electronic permittivity. The principal indices are listed lowest first, and the birefringence is their spread.", "Tensors have x along a and y in the plane of a and b, and a Born tensor is that of the atom at its site's listed position, with a row for each direction of the field. An element's sites are numbered in the structure's order.", "The structure's stability wasn't tested in HSE06.", "The remaining notes are on the crystal's structure and ground state.", "In our tests on oxides, the gap in r²SCAN with a U missed measured ones by 0.5 eV on average, and was about as often too wide as too narrow.", "r²SCAN+U can choose the wrong magnetic order, or give one to a crystal that really has none.", "With a U, an order of the d orbitals can distort a crystal far more than it really does."], "caution": "Some of these results are doubtful; see the notes after them.", "values": {"electronic_permittivity": 3.08, "refractive_index": 1.75, "principal_refractive_indices": [1.724, 1.75, 1.787], "birefringence": 0.063, "reflectance_below_the_gap": 0.075, "electronic_polarisability_Å3_per_formula_unit": 38.5, "electronic_permittivity_tensor": [[3.08, 0.04, 0.08], [0.04, 3.12, 0.05], [0.08, 0.05, 3.03]], "born_charges_e": [{"site": "Sr1", "mean": 2.53, "tensor": [[2.59, 0.1, -0.21], [0.27, 2.39, -0.12], [-0.06, -0.11, 2.61]]}, {"site": "Sr2", "mean": 2.52, "tensor": [[2.36, -0.16, 0.09], [-0.17, 2.73, -0.11], [-0.09, -0.16, 2.46]]}, {"site": "Sr3", "mean": 2.52, "tensor": [[2.73, -0.12, -0.08], [-0.21, 2.52, -0.04], [-0.02, 0.06, 2.3]]}, {"site": "Y", "mean": 3.72, "tensor": [[3.52, 0.44, 0.22], [0.14, 3.68, 0.45], [0.34, 0.2, 3.97]]}, {"site": "Mn", "mean": 3.22, "tensor": [[3.32, 0.27, 0.15], [0.1, 3.37, 0.13], [0.3, 0.09, 2.97]]}, {"site": "B1", "mean": 2.13, "tensor": [[2.03, 0.12, 1.37], [-0.13, 2.62, 0.09], [1.04, 0.39, 1.73]]}, {"site": "B2", "mean": 2.18, "tensor": [[1.17, 0.72, -0.16], [0.88, 2.68, 0.58], [-0.37, 0.13, 2.69]]}, {"site": "B3", "mean": 2.01, "tensor": [[2.59, -0.21, 0.01], [0.02, 1.03, 0.77], [0.1, 0.85, 2.42]]}, {"site": "O1", "mean": -1.94, "tensor": [[-1.68, -0.04, 0.02], [0.13, -2.28, -0.32], [0.1, -0.34, -1.86]]}, {"site": "O2", "mean": -1.93, "tensor": [[-2.17, 0.44, -0.58], [0.33, -1.89, 0.29], [-0.39, 0.24, -1.72]]}, {"site": "O3", "mean": -1.96, "tensor": [[-2.32, -0.34, -0.12], [-0.32, -1.88, -0.05], [-0.21, -0.08, -1.66]]}, {"site": "O4", "mean": -1.95, "tensor": [[-1.66, -0.33, 0.15], [-0.55, -2.47, 0.29], [0.21, 0.29, -1.72]]}, {"site": "O5", "mean": -1.92, "tensor": [[-2.41, -0.42, -0.82], [-0.26, -1.41, -0.18], [-0.81, -0.29, -1.93]]}, {"site": "O6", "mean": -1.96, "tensor": [[-1.74, 0.04, -0.1], [0.07, -1.66, -0.09], [-0.11, 0.14, -2.49]]}, {"site": "O7", "mean": -1.92, "tensor": [[-1.3, -0.45, -0.08], [-0.33, -2.73, -0.78], [-0.04, -0.59, -1.74]]}, {"site": "O8", "mean": -1.89, "tensor": [[-2.06, 0.3, 0.44], [0.19, -1.61, -0.18], [0.49, -0.33, -2.01]]}, {"site": "O9", "mean": -1.9, "tensor": [[-1.56, -0.01, -0.1], [-0.03, -1.58, -0.43], [-0.15, -0.38, -2.57]]}]}, "structure": {"cell": {"a": 7.629, "b": 7.636, "c": 7.786, "alpha": 104.65, "beta": 105.67, "gamma": 105.36}, "sites": [["Sr", "2i", 0.1648, 0.2639, 0.6536], ["Sr", "2i", 0.2703, 0.6494, 0.1625], ["Sr", "2i", 0.3487, 0.8311, 0.7356], ["Y", "1a", 0, 0, 0], ["Mn", "1h", 0.5, 0.5, 0.5], ["B", "2i", 0.0518, 0.3743, 0.2978], ["B", "2i", 0.2968, 0.0498, 0.3782], ["B", "2i", 0.3793, 0.2985, 0.0398], ["O", "2i", 0.008, 0.819, 0.7219], ["O", "2i", 0.0679, 0.5523, 0.8009], ["O", "2i", 0.183, 0.2779, 0.985], ["O", "2i", 0.2015, 0.9302, 0.4528], ["O", "2i", 0.2345, 0.5003, 0.4315], ["O", "2i", 0.2786, 0.9899, 0.1892], ["O", "2i", 0.4284, 0.2346, 0.4993], ["O", "2i", 0.442, 0.1862, 0.9215], ["O", "2i", 0.4926, 0.5627, 0.7892]], "relaxed_in": "r²SCAN+U (U = 1.7 eV on Mn)", "starting_structure": "a calculated one from the Materials Cloud three-dimensional crystals database, as copied in the data set Massive Atomic Diversity"}, "ground_state": {"method": "r²SCAN+U", "program": "dft", "energy_above_hull_meV_per_atom": 0, "magnetic_order": "ferromagnetic", "kind_of_order_is_decided_in_this_method": false}, "notes_on_the_results": {"notes": ["Where the gap without exact exchange is narrow or closed, as it is here, HSE06's electronic permittivity can be far off.", "The remaining notes are on the crystal's structure and ground state.", "The crystal's relaxation began in space group R-3 with 32 atoms in the primitive cell, and didn't keep that symmetry.", "The magnetic order is undecided, since the lowest states are too close to rank with confidence. The spins lie 7.6 Å or more apart and hardly couple, so they would be paramagnetic at all but the lowest temperatures.", "The gap depends on the order: in r²SCAN+U and on the same k-points, another state, with opposed spins and no net moment, has a gap that is 0.07 eV wider."]}, "run_times": {"this_property": ["HSE06 single point (32 atoms, 3×3×3 k-mesh, spin-polarised): 12 min on 16 vCPUs (AMD EPYC).", "HSE06 DFPT permittivity and Born charges with their ground state (32 atoms, 3×3×3 k-mesh, spin-polarised): 26 min on 32 vCPUs (AMD EPYC).", "Together these used 17 vCPU-hours."]}}